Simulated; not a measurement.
{"step": "CH3* → CH2* + H*", "face": "Ir(111)", "about": "Part of a network of reactions for the thermal atomic layer deposition of Ir on itself. The slab was cut from the crystal at rev-vdW-DF2's lattice (a = 3.859 Å), and is 11.1 Å thick, with its lowest 67% of atoms held. In rev-vdW-DF2's tests of this slab with Cl, CO and an adatom, a finer k-mesh than the energies' moved an energy of adsorption by up to 0.02 eV (1.0%), a wider cell (where the site was the same) by 0.05 eV (2.3%), and more held layers by 0.06 eV (2.9%), where the percentages are of those energies' mean size.", "method": "Plane-wave PAW DFT in our DFT code. rev-vdW-DF2 made the structures and vibrations, from starts that learned potentials proposed, and r²SCAN+rVV10, optB88-vdW and RPBE are single points on those structures. optB88-vdW is close kin to rev-vdW-DF2, so their agreement shows little, and RPBE has no dispersion, so it binds large fragments too weakly. A star marks what is adsorbed. Each fragment is alone in its cell on a clean face, where a film that grows is crowded and rough. Energies are electronic, with no zero-point energy unless they say so. The slab is Ir96, with its lowest 64 atoms held, in a cell of 1.03 nm² by 27.5 Å, with a dipole correction. Its k-mesh is 2×2 shifted for structures and 3×3 shifted for energies, which are extrapolated from a Gaussian smearing of 0.2 eV. Each energy had a search for lower electronic states. rev-vdW-DF2's also tested for a magnet, and the other methods have spin only where it found one. Wavenumbers are with the slab held still, so by the reduced mass the stretch of a bond to one of its atoms is too low, by up to about half where that atom is much the lighter. Reactants and products are each at their lowest found, and apart, from runs that aren't among those timed here. Atoms count as bonded within 1.22 times the sum of their covalent radii plus 0.1 Å, and hollows of different stacking aren't told apart.", "search": "The learned potential PET-MAD began 18 scans and 40 guesses with the bonds half made, and refined the lowest, which it also tried at 24 other places. DFT tried 1 of the lowest paths, and a lower one may exist. Moves between sites and conformers are taken to be faster than the step. One calculator jumped between all these structures, which is the likely cause of any warning on its trajectory's energy.", "known_errors": ["Against 15 barriers of small molecules on Ru, Rh, Ir and NiAl, derived from measurements (three are those of functionals that match molecular beams, one of them RPBE), the mean absolute error was 0.41 eV (46% of the mean size) in rev-vdW-DF2, 0.50 (55%) in r²SCAN+rVV10, 0.35 (39%) in optB88-vdW and 0.16 (18%) in RPBE. On average rev-vdW-DF2 put the 7 from the gas 0.56 eV (77%) too low, the 5 splittings on the surface 0.29 eV (31%) too low and the 3 recombinations 0.28 eV (22%) too high. In rev-vdW-DF2, 29 differences between them of over 0.2 eV (0.87 on average) were 58% off, and 86% had the right sign. So rev-vdW-DF2 missed our pass mark (0.2 eV and 25%, with differences under 50% off and 85% right in sign). RPBE met it. Trends between faces are barely tested. No measured case had a halogen, a precursor or a large ligand, or was on Mo or a silicide.", "A random 162 steps were searched again on PET-MAD alone, about three times as hard and from another seed. In rev-vdW-DF2 its top was over 0.1 eV lower (about 14% of a typical barrier) in 24, and that much higher in 11. Only 10 of the lower ones were converged saddles that lead to the products, and those were at most 0.5 eV lower.", "As a test of the program alone, VASP made r²SCAN+rVV10 single points on the same structures for 1099 steps of smaller fragments without spin. Its barriers differed from our DFT code's by a mean 0.004 eV (0.6% of their mean size), and by at most 0.03."], "outcome": "The top is a saddle that was converged on DFT's forces, with a negative curvature along its mode. DFT relaxations from its two sides gave the structures before and after it. Those could stop at 0.05 eV/Å, so either may be a shelf and no true minimum.", "top_above_the_reactants_eV": {"rev-vdW-DF2": 0.31, "r²SCAN+rVV10": 0.24, "optB88-vdW": 0.43, "RPBE": 0.45, "range": "0.21 eV, 59% of their mean size (0.19 eV without RPBE)"}, "reaction_energy_eV": {"rev-vdW-DF2": -0.09, "r²SCAN+rVV10": -0.17, "optB88-vdW": 0.0, "RPBE": 0.06, "range": "0.23 eV, of values near zero (0.17 eV without RPBE)", "signs": "differ, but only by RPBE's"}, "rates": {"about": "By transition-state theory, at kT/h over the highest in free energy of the top and the two sides, with no tunnelling, diffusion or count of equivalent paths. Where two fragments meet, a constant is per site, and is to be multiplied by both coverages. The adsorbate's atoms vibrate harmonically on a rigid slab, with imaginary modes and those under 50 cm⁻¹ raised to that, which understates the entropy of what is loosely bound.", "°C": [200, 300, 400], "forward": {"rev-vdW-DF2_zero_point_change_to_the_top_eV": -0.11, "rev-vdW-DF2_prefactor_over_the_top_at_300_°C_per_s": "6.8e+11", "log10_rate_constant_per_s": {"rev-vdW-DF2": [9.7, 10.1, 10.3], "r²SCAN+rVV10": [10.5, 10.7, 10.9], "optB88-vdW": [8.5, 9.1, 9.5], "RPBE": [8.2, 8.9, 9.3], "range": [2.3, 1.8, 1.6], "range_without_RPBE": [2.0, 1.6, 1.4]}}, "backward": {"rev-vdW-DF2_zero_point_change_to_the_top_eV": 0.0, "rev-vdW-DF2_prefactor_over_the_top_at_300_°C_per_s": "5.5e+12", "log10_rate_constant_per_s": {"rev-vdW-DF2": [8.4, 9.2, 9.7], "r²SCAN+rVV10": [8.4, 9.1, 9.7], "optB88-vdW": [8.1, 8.9, 9.5], "RPBE": [8.6, 9.3, 9.8], "range": [0.5, 0.4, 0.3], "range_without_RPBE": [0.3, 0.3, 0.2]}}}, "in_rev-vdW-DF2": {"apart": {"CH3*": "C to 1 Ir", "CH2*": "C to 2 Ir", "H*": "H to 1 Ir"}, "along_the_path": {"before": {"eV_against_the_top_on_the_structures_mesh": -0.14, "parting_C1–H2_Å": 1.17, "bonded": "C to 2 Ir; H to 1 Ir"}, "top": {"eV_against_the_top_on_the_structures_mesh": 0.0, "parting_C1–H2_Å": 1.51, "bonded": "C to 2 Ir; H to 1 Ir"}, "after": {"eV_against_the_top_on_the_structures_mesh": -0.33, "parting_C1–H2_Å": 2.8, "bonded": "C to 2 Ir; H to 2 Ir"}}, "at_the_top": {"bonds_to_the_slab_Å": {"C1–Ir(s)": [2.08, 2.19], "H2–Ir(s)": [1.65]}, "own_bonds_Å": {"C1–H3": 1.1, "C1–H4": 1.1}, "bader_charge_e": -0.11, "bader_charges_e": {"C1": -0.25, "H2": 0.02, "H3": 0.06, "H4": 0.06}, "work_function_eV": {"clean": 5.75, "with_it": 5.32}, "d_band_centre_of_the_bonded_atoms_when_clean_eV": -2.13, "largest_move_of_a_slab_atom_Å": 0.15, "wavenumbers_cm-1": "729i 157 324 375 569 716 924 1023 1358 1964 2937 3010", "structure_Å": "C1 0.00 0.00 1.77; H2 0.75 1.31 1.81; H3 -0.82 0.37 2.40; H4 0.75 -0.52 2.38; Ir(s) -0.63 -1.07 0.10; Ir(s) 0.73 1.28 0.15"}}, "run_times": ["a search for a fragment's poses with the learned potential PET-MAD (100 atoms): 99 s on 16 vCPUs (AMD EPYC).", "a search for a step's saddles with the learned potential PET-MAD (100 atoms): 728 s on 16 vCPUs (AMD EPYC).", "rev-vdW-DF2 search for a saddle and its ends in our DFT code, with the learned potential PET-MAD choosing the steps (100 atoms): 461 s on 16 vCPUs (AMD EPYC).", "rev-vdW-DF2 relaxation of a slab in our DFT code (96 atoms): 58 s on 16 vCPUs (AMD EPYC).", "rev-vdW-DF2 single point on a slab in our DFT code, with a search for lower electronic states, 3 runs (96 to 100 atoms): 30 to 457 s each on 16 vCPUs (AMD EPYC).", "r²SCAN+rVV10 single point on a slab in our DFT code, with a search for lower electronic states, 2 runs (96 to 100 atoms): 206 to 266 s each on 16 vCPUs (AMD EPYC).", "optB88-vdW single point on a slab in our DFT code, with a search for lower electronic states, 2 runs (96 to 100 atoms): 52 to 61 s each on 16 vCPUs (AMD EPYC).", "RPBE single point on a slab in our DFT code, with a search for lower electronic states, 2 runs (96 to 100 atoms): 39 to 52 s each on 16 vCPUs (AMD EPYC).", "rev-vdW-DF2 force constants of an adsorbate by finite differences in our DFT code (100 atoms): 475 s on 16 vCPUs (AMD EPYC)."]}